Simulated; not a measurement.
{"formula": "RbCrI3", "space_group": "C2/c", "property": "surface energy and band edges", "of": {"face": "(1 0 0)", "termination": "I, with Rb at 0.14 Å beneath it as cut"}, "method": {"name": "r²SCAN+U+rVV10 (U = 1 eV on Cr) on a slab, with HSE06 for the band edges that are marked so", "program": "dft", "known_error": "Magnets with a gap are untested, and on ten faces of other crystals ionisation energies were on average 0.8 eV too low in r²SCAN and 0.4 eV off in HSE06, and up to 1.7 and 1.1 too low. No slab in those tests had a U."}, "notes": ["The slab was started in the crystal's magnetic order, and no other was tried at the face.", "The moments are sizes, for each element's outermost atoms, however deep those lie. Each is within a sphere whose radius is about 0.4 of its atom's shortest bond, so a change in that bond at the face changes the value by that alone.", "The cut breaks 10.6 Rb–I (3.63 to 3.99 Å) bonds per nm², for the two new faces together.", "In the slab's middle, the orbitals that have a U started from the crystal's own filling. Near its faces they went on from a thinner slab's, which had started from that too. The free atoms were slightly shaken. The outer ions' other fillings weren't searched, and one may lie lower.", "The slab is bare and stoichiometric. A learned potential (PET-OMat) chose its cut and starting positions, from which r²SCAN+U+rVV10 relaxed it, with its middle held. A reconstruction may have been missed.", "The values leave out spin–orbit coupling.", "The remaining notes are on the crystal's structure and ground state.", "A real form can lie above another if it is made at high pressure or temperature. DFT can also misrank two forms, as r²SCAN puts rutile above anatase, and hcp Co above bcc.", "In our tests on five chlorides and bromides, the gap in r²SCAN with a U was up to 1.5 eV too narrow.", "r²SCAN+U+rVV10 can choose the wrong magnetic order, or give one to a crystal that really has none."], "caution": "Some of these results are doubtful; see the notes after them.", "structure": {"cell": {"a": 13.615, "b": 7.961, "c": 14.181, "beta": 96.84}, "sites": [["Rb", "8f", 0.1607, 0.4783, 0.3681], ["Cr", "4a", 0, 0, 0], ["Cr", "4e", 0, 0.9689, 0.25], ["I", "8f", 0.0832, 0.2173, 0.1439], ["I", "8f", 0.088, 0.2726, 0.6474], ["I", "8f", 0.1713, 0.0138, 0.9144]], "relaxed_in": "r²SCAN+U+rVV10 (U = 1 eV on Cr)", "starting_structure": "a measured one from the Crystallography Open Database", "slab": {"atoms": 60, "thickness_A": 20.3, "surface_cell": {"a": 7.96, "b": 14.18, "gamma": 90.0}}}, "values": {"surface_energy_J_per_m2": 0.16, "ionisation_energy_eV": 4.69, "electron_affinity_eV": 3.66, "ionisation_energy_hse06_eV": 5.33, "electron_affinity_hse06_eV": 2.99, "gap_at_face_eV": 1.04, "tensile_surface_stress_averaged_over_directions_N_per_m": 0.2, "outer_atoms_move_out_from_slab_middle_A": {"I": 0.04}, "moment_within_spheres_of_topmost_atoms_μB": {"Cr": 3.73}, "their_moment_within_spheres_in_the_crystal_μB": {"Cr": 3.72}}, "ground_state": {"method": "r²SCAN+U+rVV10", "program": "dft", "energy_above_hull_meV_per_atom": 16, "magnetic_order": "ferrimagnetic"}, "notes_on_the_results": {"notes": ["In HSE06 the crystal and the slab may have their open shells in different states, so its band edges are less sure.", "The remaining notes are on the crystal's structure and ground state.", "The crystal's relaxation began in space group C2 with 20 atoms in the primitive cell, and ended within 0.03 Å of the higher symmetry of space group C2/c.", "The crystal lies 16 meV per atom above another structure of this formula, one from our own calculations in space group P2_1/c.", "Its opposed Cr moments are equal, as in an antiferromagnet, and it counts as ferrimagnetic only because no symmetry relates their sites."]}, "run_times": {"this_property": ["The learned potential PET-OMat, first guess at the structure, which DFT may not use (20 atoms): 10 s on 4 vCPUs (AMD EPYC).", "The learned potential PET-OMat, screening and relaxations of candidate slabs, 3 runs (at most 96 atoms): from 62 s (1 face) to 6.7 min (15 faces) on 16 vCPUs (Intel Xeon), summing to 9.0 min.", "r²SCAN+U+rVV10 relaxation in a fixed cell, 15 runs (spin-polarised): from 40 s (20 atoms, 9 k-points, cell with vacuum, 6 steps) to 10 min (40 atoms, 15 k-points, cell with vacuum, 4 steps) on 16 vCPUs, summing to 65 min.", "r²SCAN+U+rVV10 single point, 21 runs (spin-polarised): from 14 s (20 atoms, 9 k-points, cell with vacuum) to 13 min (40 atoms, 140 k-points) on 16 vCPUs, summing to 50 min.", "r²SCAN+U+rVV10 single point with band energies, 5 runs (spin-polarised): from 29 s (20 atoms, 15 k-points, bands at 1 k-point) to 11 min (60 atoms, 6 k-points, bands at 17 k-points, cell with vacuum) on 16 vCPUs, summing to 34 min.", "HSE06 single point with band energies (20 atoms, 15 k-points, bands at 3 k-points, spin-polarised): 1.9 min on 32 vCPUs (Intel Xeon).", "HSE06 single point, 2 runs (40 atoms, 2 k-points, spin-polarised, cell with vacuum): 33 to 38 min each on 32 vCPUs (Intel Xeon).", "HSE06 single point, 2 runs (20 atoms, 9 k-points, spin-polarised, cell with vacuum): 56 to 62 min each on 16 vCPUs (Intel Xeon).", "Together these used 112 vCPU-hours.", "These runs were for 5 cuts of its faces together."]}}